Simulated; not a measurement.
{"formula": "Cu6FeO8", "space_group": "Fm-3m", "property": "magnetic ground state among collinear orders", "method": {"name": "r²SCAN+U (U = 2.5 eV on Fe)", "program": "dft", "known_error": "On oxides and halides with a U in our tests, it told rightly whether a magnet has a net moment or is an antiferromagnet in 158 of 184, missed measured ordered moments by 0.3 μB on average, and gave an order to 10 of 11 that really have none. Its competing phases and elements may have used any of our builds. Put on one zero, their energies agreed within 0.13 meV per atom in nine of ten, but about one magnetic run in fifty ended in another state."}, "notes": ["The moments are spins alone, and a site's is that within a sphere whose radius is about 0.4 of its atom's shortest bond.", "The polarisation is averaged over about 0.1 eV.", "Moments that are too large can reverse the polarisation's sign, as they do in iron.", "r²SCAN binds monovalent Cu in oxides too weakly against divalent Cu and the metal, by about 0.1 eV for each Cu atom in our test against measurement. So it makes Cu₂O unstable against CuO and Cu, though the real one is stable."], "caution": "Some of these results are doubtful; see the notes after them.", "values": {"magnetic_order": "ferrimagnetic", "kind_of_order_is_decided_in_this_method": true, "net_moment_μB_per_formula_unit": 3.99, "magnetisation_T": 0.25, "site_moments_μB": {"Cu": {"from": -0.53, "to": 0.47}, "Fe": 4.07, "O": [0.13, 0.07, -0.11]}, "spin_polarisation_at_fermi_level_percent": 7, "list_of_orders": [{"order": "parallel spins on Fe with Cu opposed", "energy_meV_per_magnetic_atom": -105}, {"order": "spins opposed in 2/3 of the Fe–Fe pairs at 6.38 Å", "energy_meV_per_magnetic_atom": -84}, {"order": "parallel spins (0.2 μB on Cu)", "energy_meV_per_magnetic_atom": 0}, {"order": "no moments", "energy_meV_per_magnetic_atom": 1400}]}, "structure": {"cell": {"a": 9.032}, "sites": [["Cu", "24d", 0, 0.25, 0.25], ["Fe", "4a", 0, 0, 0], ["O", "32f", 0.1392, 0.1392, 0.1392]], "relaxed_in": "r²SCAN+U (U = 2.5 eV on Fe)", "starting_structure": "a calculated one, made by putting other elements into a structure from the Materials Project or the Crystallography Open Database and relaxing it with the learned potential PET-OMat"}, "ground_state": {"method": "r²SCAN+U", "program": "dft", "energy_above_hull_meV_per_atom": 47}, "notes_on_the_results": {"notes": ["By their coarse meshes of k-points, the list's energies can be several meV off.", "Spins are opposed in all of the Cu–Fe pairs at 3.19 Å.", "This is the lowest state found from 22 collinear starts. The list's distances and energies, per magnetic atom, are from rougher runs with fewer k-points, on the structure relaxed from parallel spins. With the two compared states relaxed and with the full k-points, the best other state whose large spins aren't parallel lies 37 meV per magnetic atom higher. The list leaves out further states, from −97 up. The atoms that count as magnetic here are 1/6 of the Cu and all of the Fe.", "In its magnetic order, a distortion strains the crystal by up to 0.6% and shifts atoms by up to 0.04 Å, which is averaged out in the structure that is given. Before that averaging, 5/6 of Cu has 4 O at 1.91 Å and 1/6 has 4 O at 1.86 Å; Fe has 8 O (4 at 2.15 and 4 at 2.20 Å).", "The electrons with a U may settle in several states, and this is the lowest that a search found in this cell. A run that starts from free atoms' orbitals, with high parallel spins, ends instead in another metallic state. That lies 3 meV per atom above the lowest state that a search of the orbitals finds, with both on a starting guess that a learned potential had relaxed and DFT hadn't.", "The crystal comes out as a metal with its U, which suits insulators: a U favours moments, and an order of charges or orbitals that would open a gap can be missed."]}}